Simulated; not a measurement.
{"formula": "Pt2Cu3Ga", "space_group": "Pmm2", "property": "Bader charges", "method": {"name": "r²SCAN, with Bader's analysis of the density", "program": "our DFT code", "known_error": "In our tests on over 100 crystals, our DFT code's and VASP's mean charges of an element differed by 0.01 e in the median, and by about 0.3 e at most, in perchlorates, where our DFT code's match a calculation with all the electrons."}, "notes": ["A Bader charge is not an oxidation state: in a salt it's usually smaller, and in an alloy it also counts how the atoms share the space.", "Our own script averages the atoms' charges, and gives any maximum of the density on a bond between two like atoms of a non-metal or metalloid to those atoms.", "Electrons between the atoms, as in an electride, count as an atom's unless the density has a maximum there.", "The values leave out spin–orbit coupling."], "values": {"mean_charges_e": {"Pt": -0.65, "Cu": 0.22, "Ga": 0.64}, "mean_basin_volumes_Å3": {"Pt": 18.1, "Cu": 10.9, "Ga": 11.0}}, "structure": {"cell": {"a": 2.736, "b": 4.106, "c": 7.102}, "sites": [["Pt", "1a", 0, 0, 0], ["Pt", "1b", 0, 0.5, 0.4886], ["Cu", "1c", 0.5, 0, 0.3344], ["Cu", "1c", 0.5, 0, 0.6634], ["Cu", "1d", 0.5, 0.5, 0.8219], ["Ga", "1d", 0.5, 0.5, 0.1604]], "relaxed_in": "r²SCAN", "starting_structure": "a calculated one from the Alexandria database"}, "ground_state": {"method": "r²SCAN", "program": "our DFT code", "energy_above_hull_meV_per_atom": 107, "magnetic_order": "none"}, "run_times": {"this_property": ["Our DFT code, r²SCAN single point with Bader charges (6 atoms, 1,040 k-points): 28 s on 4 vCPUs (AMD EPYC)."]}}